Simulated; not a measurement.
{"formula": "KNa4Cl5", "space_group": "R-3m", "property": "electric field gradients and quadrupole couplings", "method": {"name": "r²SCAN", "program": "dft", "known_error": "In our tests on 74 crystals, 83 quadrupole couplings of various elements lay typically 10% from the measured ones, and within 25% four times in five, though small ones can be far off."}, "notes": ["The gradients are for atoms at rest. Vzz is the tensor's principal value of largest size. A coupling is the size of eQVzz/h, for the isotope's tabulated quadrupole moment Q (Stone, IAEA, INDC(NDS)-0833, 2021). A site's number counts its element's sites in the structure's order.", "The remaining notes are on the crystal's structure and ground state.", "The gap of a halide in r²SCAN is typically 25 to 35% too narrow, by our tests."], "values": {"sites": {"K": {"Vzz_1e21_V_per_m2": -1.72, "asymmetry": 0.0, "isotope": "39K", "quadrupole_coupling_size_MHz": 2.5, "highest_NQR_line_MHz": 1.25}, "Na1": {"Vzz_1e21_V_per_m2": 0.107, "asymmetry": 0.0, "isotope": "23Na", "quadrupole_coupling_size_MHz": 0.269, "highest_NQR_line_MHz": 0.135}, "Na2": {"Vzz_1e21_V_per_m2": 0.101, "asymmetry": 0.0, "isotope": "23Na", "quadrupole_coupling_size_MHz": 0.254, "highest_NQR_line_MHz": 0.127}, "Cl1": {"Vzz_1e21_V_per_m2": -0.63, "asymmetry": 0.0, "Vzz_axis": "along c", "isotope": "35Cl", "quadrupole_coupling_size_MHz": 1.25, "highest_NQR_line_MHz": 0.624}, "Cl2": {"Vzz_1e21_V_per_m2": -0.66, "asymmetry": 0.0, "Vzz_axis": "along c", "isotope": "35Cl", "quadrupole_coupling_size_MHz": 1.3, "highest_NQR_line_MHz": 0.651}, "Cl3": {"Vzz_1e21_V_per_m2": 0.67, "asymmetry": 0.0, "Vzz_axis": "along c", "isotope": "35Cl", "quadrupole_coupling_size_MHz": 1.32, "highest_NQR_line_MHz": 0.661}}}, "structure": {"cell": {"a": 4.048, "c": 50.071}, "sites": [["K", "3a", 0, 0, 0], ["Na", "6c", 0, 0, 0.1984], ["Na", "6c", 0, 0, 0.4046], ["Cl", "3b", 0, 0, 0.5], ["Cl", "6c", 0, 0, 0.1031], ["Cl", "6c", 0, 0, 0.2937]], "relaxed_in": "r²SCAN", "starting_structure": "a calculated one from the Materials Project"}, "ground_state": {"method": "r²SCAN", "program": "dft", "energy_above_hull_meV_per_atom": 12, "magnetic_order": "none"}, "notes_on_the_results": {"notes": ["By Löwdin's projections, Cl1's p orbital along the axis of Vzz holds 1.93 electrons, and the two across it 1.93 each on average; Cl2's p orbital along the axis of Vzz holds 1.93 electrons, and the two across it 1.93 each on average; Cl3's p orbital along the axis of Vzz holds 1.93 electrons, and the two across it 1.93 each on average. These counts move charge from anions to cations, so they compare only between sites with like neighbours, and to about 0.03 electron. In our tests an imbalance of under 0.2 electron followed the gradient poorly."]}, "run_times": {"this_property": ["r²SCAN single point with electric field gradients (10 atoms, 196 k-points): 8 s on 4 vCPUs (Intel Xeon).", "r²SCAN single point (10 atoms, 196 k-points): 13 s on 4 vCPUs (AMD EPYC).", "Together these used 84 vCPU-seconds."]}}